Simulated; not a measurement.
{"formula": "AgGeTeO6", "space_group": "C2/c", "property": "effective masses", "method": {"name": "r²SCAN without spin–orbit coupling or phonons, as the bare bands' conductivity masses, averaged over each edge's carriers at 300 K", "program": "The DFT code and BoltzTraP2 26.3.1", "known_error": "We have no test on magnets or on bands as narrow as its electrons', whose masses depend strongly on the functional, and whose real carriers often hop as small polarons."}, "notes": ["A carrier's mass is the harmonic mean over directions.", "The distance to the next band is the least at one k-point, among the states within 0.1 eV of the edge.", "The moments are held in their order, which a real crystal may have lost at 300 K. Another order, even of nearly the same energy, can halve or double a heavy mass.", "The remaining notes are on the crystal's structure and ground state.", "r²SCAN can choose the wrong magnetic order, or give one to a crystal that really has none."], "caution": "Some of these results are doubtful; see the notes after them.", "structure": {"cell": {"a": 5.027, "b": 8.854, "c": 9.692, "beta": 93.04}, "sites": [["Ag", "4a", 0, 0, 0], ["Ge", "4e", 0, 0.3635, 0.25], ["Te", "4e", 0, 0.6972, 0.25], ["O", "8f", 0.1408, 0.4734, 0.8577], ["O", "8f", 0.1939, 0.2201, 0.3556], ["O", "8f", 0.1968, 0.154, 0.8622]], "relaxed_in": "r²SCAN", "starting_structure": "a calculated one from the Alexandria database"}, "values": {"electron_mass_mₑ": 3.2, "electron_masses_by_direction_mₑ": {"at 20° from [101]": 1.4, "at 15° from [10−1]": 8.1, "along b": 12}, "electron_density_of_states_mass_mₑ": 4.8, "effective_density_of_conduction_states_at_300_K_per_cm3": 2.6e+20, "distance_to_the_next_conduction_band_of_its_spin_eV": 0.0, "hole_mass_mₑ": 2.5, "hole_masses_by_direction_mₑ": {"along [10−1]": 1.6, "along b": 2.0, "at 26° from the normal to the bc plane": 16}, "hole_density_of_states_mass_mₑ": 4.7, "effective_density_of_valence_states_at_300_K_per_cm3": 2.5e+20, "distance_to_the_next_valence_band_of_its_spin_eV": 0.04}, "ground_state": {"method": "r²SCAN", "program": "dft", "energy_above_hull_meV_per_atom": 7, "magnetic_order": "antiferromagnetic", "kind_of_order_is_decided_in_this_method": false}, "notes_on_the_results": {"notes": ["The gap of these bands, 0.71 eV, is well under HSE06's, 2.08, so their edges may be other states than the real ones, or have other shapes.", "The magnetic cell is twice as large as the crystal's primitive cell. That folds the bands, so the next band can be the same one, brought from another wavevector.", "The remaining notes are on the crystal's structure and ground state.", "The crystal's relaxation began in space group P-31c with 18 atoms in the primitive cell, and didn't keep that symmetry.", "The magnetic order is undecided, since the states that were compared may fill their orbitals differently.", "Against the structure on which the magnetic orders were first compared, the lowest one's relaxation strains the crystal by up to 2.9% and shifts atoms by up to 0.30 Å.", "Without a U, the gap in r²SCAN of a compound with moments on an open d shell can be several times too narrow."]}, "run_times": {"this_property": ["r²SCAN single point with band energies, 6 runs (36 atoms, 300 k-points, spin-polarised): from 74 s (bands at 34 k-points) to 2.7 min (bands at 320 k-points) on 16 vCPUs (AMD EPYC), summing to 13 min.", "BoltzTraP2, band interpolation and Boltzmann transport (36 atoms, 12 bands, 581 irreducible k-points): 25 s on 4 vCPUs (Intel Xeon).", "Together these used 3.4 vCPU-hours."]}}